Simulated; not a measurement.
{"material": "amorphous SiO₂/largely crystalline HfO₂ with an oxide layer of 75% Na and 25% Ga", "family": "dipole layers between amorphous silica and largely crystalline hafnia", "design": {"dopant": "Ga", "codopant": "Na", "share": 75}, "added_cations_1e14_per_cm2": {"Ga": 1.81, "Na": 5.44}, "method": "Learned potentials made this structure. NEP89 quenched the two films, and PET-MAD relaxed them, and then, with every mass set to 25 u, melted the middle of the stack at 5000 K, held it at 3200 K for 4.5 ps, cooled it to 1400 K in 9 ps and then to 100 K, and relaxed it. r²SCAN in our DFT code at 500 eV (PAW, Γ point, dipole correction) then relaxed it for up to 12 steps, towards 0.12 eV/Å. Atoms tagged 0 stayed where the potentials put them, and those tagged 2 moved as one body. The undoped stacks' and crystalline oxides' values were calculated beforehand in our DFT code, with the same PAW files. A threshold shift is the vacuum step of a blank, which is the same stack with a layer of HfO₂, less this stack's.", "check_against_measurements": {"summary": "This method missed its check against measured shifts twice. At first, against the stack with no layer, only three of La, Al, Y, Mg and Sc had the right sign, where four were asked. The blank was brought in after that, and Ti, Ta, Sr and three lanthanides were tried, the last with Y standing in for them in the melt. Differences between layers were then 0.32 V off (root mean square), where 0.25 was allowed and predicting no change gives 0.44. Against the blank, ten of the 11 shifts were too negative, and two of the three measured as positive weren't reproduced. The most negative shift was about twice the largest reported for it, and for the four new elements with negative measured shifts, differences were no better than predicting none. So the check supports a large change's direction, and not its size. Most measured doses are unknown, and two values are inferred from abstracts. The other elements, and the gap, thickness and energy, are unchecked.", "properties": {"threshold shift": {"bar": "missed, with differences between layers 0.32 V off, where 0.25 was allowed and predicting no change gives 0.44, and two of three measured positive shifts not reproduced", "least_change_taken_as_resolved": "0.75 V"}}}, "limits": "There is no silicon channel, gate metal or fixed charge, and the layer was put at the interface by hand. The potentials have no explicit long-range electrostatics. PET-MAD's energies favour large dipoles more than r²SCAN's do, so it probably exaggerates differences between layers. The slab's free faces can set its gap. The melt's height is fixed by an assumed volume for each oxide, which the added thickness mostly repeats.", "zero_of_the_shifts": "The blank only adds HfO₂ to HfO₂, which should shift nothing, yet its vacuum step lies 0.26 ± 0.05 V from that of the stack with no layer, for an unknown cause. So the zero of these shifts is unsure by about that much, and those from the blank were mostly more negative than the measured ones.", "cells": 125, "threshold_shift_V": {"mean": -1.174, "standard_error": 0.081}, "added_thickness_angstrom": {"mean": 1.665, "standard_error": 0.023}, "slab_gap_r2SCAN_plus_HSE06_opening_eV": {"mean": 4.723, "standard_error": 0.049}, "energy_per_cation_from_crystalline_oxide_eV": {"mean": -0.954, "standard_error": 0.028}, "single_cells_shifts_V": [-1.23, -0.95, -0.61, -1.05, 1.03, -0.85, -1.21, -1.41, -2.15, -1.4, -1.72, -0.99, -0.64, -0.98, -1.83, -2.57, -2.41, -1.53, -0.26, -2.12, -1.78, -0.87, -2.52, 1.4, -0.95, 0.12, -1.15, -0.82, -0.81, -2.01, -1.31, -2.74, -2.57, -1.31, -0.52, -1.26, -1.76, -1.72, -0.51, 0.53, -2.74, -0.86, -1.27, -1.34, -2.06, 0.54, -1.05, -0.33, 0.13, -1.52, -0.81, -1.46, -2.39, -0.63, -0.51, -1.36, -3.28, -0.81, -0.61, -0.25, -0.67, -0.55, -3.02, -1.51, -0.67, -0.57, -2.29, -1.18, -0.26, -0.28, -0.81, -0.03, -1.23, 0.52, -1.16, -2.26, -2.99, -3.26, -1.0, -0.4, -0.74, 0.24, -0.48, -1.6, -1.81, -0.96, -1.19, -1.89, -0.6, -1.71, -0.67, -0.19, -0.66, 0.7, -1.57, -2.61, -2.73, -2.08, -2.22, -0.3, -0.6, -0.22, -0.57, -0.6, 0.24, -1.42, -1.66, -2.45, -1.23, -1.68, -1.83, -2.09, -0.52, -1.33, -1.05, -1.28, -0.32, -0.32, -0.95, -1.53, -1.68, -2.25, -2.74, -0.81, -1.09], "report": "Means over 125 cells, each ± its standard error. Learned potentials melted, quenched and relaxed them, and r²SCAN relaxed their middles further.\nLeft out: 3 because an atom of the melt reached an outer face.\nThreshold shift from the blank: −1.17 ± 0.08 V. Single cells scatter by 0.91 V, with quartiles of −1.72, −1.15 and −0.60 V.\nThat is a dipole of −0.43 ± 0.03 D for each added cation, counted positive where the hafnia's side is positive.\nFrom the stack with no layer, the shift would be −0.91 ± 0.08 V. The check against measurements didn't settle which zero is better.\nFormal ionic charges on the same atoms, with no electronic screening, would give −1.50 ± 0.28 V from the blank.\nIn 4 of the cells, HSE06 at fixed atoms moves the shift by −0.02 ± 0.01 V. That isn't included.\nNo measured shift was compared for Ga.\nNo measured shift was compared for Na.\nGa: effective coordination number 4.0, with Ga–O bonds of 1.86 Å. Of its oxygens, 40% also bind Si and 63% Hf. Its depths have a standard deviation of 1.6 Å.\nNa: effective coordination number 4.1, with Na–O bonds of 2.38 Å. Of its oxygens, 59% also bind Si and 55% Hf. Its depths have a standard deviation of 2.4 Å.\nAgainst the stack with no layer, Si–O–Si bridges change by −1.0 ± 0.2 a cell, and oxygens on just one Si by +2.2 ± 0.3. Against the blank, whose HfO₂ itself opens about two bridges, they change by +1.0 ± 0.2 and −1.9 ± 0.3.\nThickness added to the stack with no layer: +1.67 ± 0.02 Å. The melt was held 1.71 Å taller, by an assumed 23.6 Å³ for each added cation with its oxygen, so this thickness mostly repeats an input.\nGap of the whole slab: 4.72 ± 0.05 eV, against 5.10 in the blank. It is r²SCAN's mean of 3.66 eV, plus the 1.06 eV that HSE06 adds in 4 of the cells.\nIn r²SCAN the highest filled state lies 94% on O, with 36% in the two unmelted outer layers. In r²SCAN the lowest empty state lies 55% on O, 23% on Hf, 12% on Si, 6% on Na, with 47% in the two unmelted outer layers. A state's shares are as our DFT code divides it among the atoms, and another division would give other shares.\nEnergy to take in a cation from Ga₂O₃ (space group 12, relaxed in r²SCAN in VASP) and Na₂O (space group 225, relaxed in r²SCAN in VASP): −0.95 ± 0.03 eV. It includes what the fast quench leaves in the glass.\nr²SCAN's root mean square force on the melted atoms was 0.27 eV/Å before it relaxed them. The largest force left in a cell has a median of 0.10 eV/Å, and is at most 1.62.", "run_times": ["melt and quench of 2 cells with the learned potential PET-MAD, 64 runs (158 atoms): 2,685 to 6,241 s each on 4 vCPUs (AMD EPYC, Intel Xeon).", "r²SCAN relaxation in our DFT code, 125 runs (158 atoms): 138 to 780 s each on 16 vCPUs (AMD EPYC, Intel Xeon).", "HSE06 single point in our DFT code, 4 runs (158 atoms): 514 to 1,085 s each on 16 vCPUs (AMD EPYC, Intel Xeon)."]}